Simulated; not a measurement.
{"formula": "C9H13Cl2N3O4PtS", "space_group": "P-1", "property": "refractive index and optical absorption", "method": {"name": "r²SCAN+rVV10 by independent particles, moved to HSE06's gap, without excitons, local fields, phonons or spin–orbit coupling", "program": "dft", "known_error": "In our tests on three crystals of molecules or rare-gas atoms the refractive index was 6 to 9% too high, partly because their relaxed cells are denser than the measured ones."}, "notes": ["If p, d or f levels of Pt form a band edge, spin–orbit coupling mixes them, which can brighten a weak or forbidden transition, though not one that parity forbids, and can shrink the spread between polarisations.", "If this gap lies between the filled and the empty d levels of Pt, excitations within that shell can absorb light far below it.", "The onsets rest on HSE06's gap, which is too narrow in such crystals, and leave out excitons, which lower a real edge and so take back much of that error, or reverse it. In our two tests, that gap lay 0.3 and 0.4 eV above the measured edge of absorption.", "Coordinates of k are in the reciprocal axes of the conventional cell."], "caution": "The crystal's structure or ground state is in some doubt; see the notes after the results.", "structure": {"cell": {"a": 6.885, "b": 9.259, "c": 12.58, "alpha": 93.51, "beta": 95.69, "gamma": 111.52}, "sites": [["N", "2i", 0.0772, 0.1901, 0.0552], ["N", "2i", 0.2441, 0.9007, 0.4918], ["N", "2i", 0.3249, 0.1627, 0.5432], ["H", "2i", 0.0108, 0.1251, 0.6733], ["H", "2i", 0.0053, 0.595, 0.1785], ["H", "2i", 0.051, 0.5591, 0.3163], ["H", "2i", 0.1163, 0.4518, 0.2119], ["H", "2i", 0.1452, 0.9737, 0.1645], ["H", "2i", 0.1598, 0.7894, 0.5044], ["H", "2i", 0.2128, 0.7313, 0.8547], ["H", "2i", 0.2973, 0.9209, 0.4197], ["H", "2i", 0.3012, 0.73, 0.0661], ["H", "2i", 0.3502, 0.8175, 0.6855], ["H", "2i", 0.3633, 0.2768, 0.4215], ["H", "2i", 0.4226, 0.207, 0.8847], ["H", "2i", 0.4203, 0.5891, 0.0914], ["Pt", "2i", 0.4201, 0.3596, 0.6443], ["C", "2i", 0.0241, 0.8728, 0.8524], ["C", "2i", 0.0322, 0.0149, 0.1957], ["C", "2i", 0.0537, 0.0388, 0.7128], ["C", "2i", 0.1052, 0.5624, 0.2375], ["C", "2i", 0.1663, 0.8149, 0.8134], ["C", "2i", 0.186, 0.9751, 0.6682], ["C", "2i", 0.2432, 0.8638, 0.7189], ["C", "2i", 0.2561, 0.0166, 0.5634], ["C", "2i", 0.4213, 0.7043, 0.1158], ["O", "2i", 0.0294, 0.291, 0.0126], ["O", "2i", 0.2078, 0.1416, 0.025], ["O", "2i", 0.3452, 0.8596, 0.2783], ["O", "2i", 0.3761, 0.179, 0.4384], ["S", "2i", 0.3622, 0.7079, 0.2499], ["Cl", "2i", 0.1977, 0.4352, 0.5263], ["Cl", "2i", 0.486, 0.4073, 0.2476]], "relaxed_in": "r²SCAN+rVV10", "starting_structure": "a measured one from the Crystallography Open Database"}, "values": {"refractive_index_at_long_wavelengths": 1.83, "electronic_permittivity": 3.35, "refractive_index_at_589_nm": 1.91, "refractive_index_at_589_nm_by_polarisation": {"at 51° from a": 1.72, "at 39° from a": 1.91, "at 41° from c": 2.08}, "birefringence_at_long_wavelengths": 0.266, "birefringence_at_589_nm": 0.353, "abbe_number": null, "onset_of_direct_absorption_at_1_per_μm_eV": 2.65, "onset_above_band_gap_eV": 0.01, "onset_of_direct_absorption_at_10_per_μm_eV": 2.82, "direct_absorption_at_589_nm_per_μm": 0, "efficiency_of_an_ideal_solar_cell_0.5_μm_thick_by_direct_absorption_percent": 7.6}, "ground_state": {"method": "r²SCAN+rVV10", "program": "dft", "energy_above_hull_meV_per_atom": 392, "magnetic_order": "none"}, "notes_on_the_results": {"notes": ["Every transition is moved up by 0.98 eV, which makes the least direct gap 2.65 eV, as in HSE06. That is also its band gap, to within 0.02 eV.", "The transition across r²SCAN+rVV10's least direct gap, at the zone-boundary point k = (0.5, −0.5, 0), is weak: its Kane energy 2|p|²/m is 0.09 eV, as a mean over polarisations. The first transition at that point whose mean Kane energy is 1 eV or more lies 2.86 eV higher.", "Some polarisation reaches 1 per μm at 2.65 eV, and each has done so by 3.29 eV. But they don't all reach it at once until 3.94 eV.", "Up to 10 eV, the mean ε₂, smoothed by 0.1 eV, has 5 peaks, of which the lowest in energy and the most prominent are 1.1 at 2.9 eV, 1.9 at 4.6 eV, 2.7 at 5.6 eV and 3.7 at 6.6 eV.", "The mean index rises by 0.1321 from 656 to 486 nm, for an Abbe number of 6.9, which doesn't count, since the crystal absorbs at or near those wavelengths.", "Sunlight (AM1.5G) offers 4.6 mA/cm² above the band gap of 2.64 eV, of which a film 500 nm thick on a mirror, with no reflection at its front, absorbs 3.6. With only the radiative loss of a perfect absorber with that gap, a film's efficiency would be 7.6%.", "The remaining notes are on the crystal's structure and ground state.", "In our tests on crystals of molecules, so narrow a gap in r²SCAN+rVV10 was typically 25 to 40% narrower than HSE06's."]}, "run_times": {"this_property": ["HSE06 single point with band energies (66 atoms, 12 k-points, bands at 6 k-points): 58 s on 32 vCPUs (Intel Xeon).", "r²SCAN+rVV10 single point with independent-particle optics (66 atoms, 24 k-points, 12-point k-mesh for the optics, 307 bands, k·p interpolation between the k-points): 59 s on 16 vCPUs (Intel Xeon).", "r²SCAN+rVV10 single point with independent-particle optics (66 atoms, 24 k-points, 1 k-point for the optics, 98 empty bands): 30 s on 16 vCPUs (AMD EPYC).", "Together these used 55 vCPU-minutes."]}}